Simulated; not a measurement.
{"formula": "Si3N4", "space_group": "Fd-3m", "property": "doping limits", "method": {"name": "r²SCAN supercells of the charged native defects, at one k-point, corrected for their size, and set against HSE06's band edges", "program": "VASP 6.6.1, with our DFT code for the band edges and the permittivity, and pydefect 0.10.1 for the correction", "known_error": "Where two crystals' limits differed by 0.75 eV or more, the one with the lower value had reached the higher measured carrier density in 26 of 26 p-type pairs, mostly against three oxides, and 36 of 47 n-type ones, and in wide gaps the limits can be too hopeful by 0.7 eV or more."}, "notes": ["The limits are from vacancies of Si and N; interstitial Si and N; the antisites N on Si and Si on N. Net charges are in brackets, with any spin. With its electrons paired, each is taken at its usual charges, or, if it has none, at growing charges of both signs, up to one that is too great for it, and beyond 4 only as far as its ions' full charges lead. Unpaired electrons are tried where one of those states has a level for them. A listed state needn't be the defect's stable one anywhere in the gap, and at a high charge may include carriers that the host traps beside it. The supercell has 84 atoms, and its images lie 9.5 Å apart. There, at one mean-value k-point, away from Γ, VASP relaxed 89 defect structures with PBEsol, and then, with r²SCAN, each defect's best at each charge that it held. A relaxation stops, often at its first step in the second functional, once it is predicted to gain under 4 meV more in the first or 8 meV in the second, and that gain is counted. One that runs out of steps may have up to 50 meV left. The size correction (after Kumagai and Oba) uses a static permittivity of 12.0.", "A limit is the Fermi level at which the first of these native defects costs nothing, and says nothing of whether a dopant dissolves or is shallow.", "The remaining notes are on the crystal's structure and ground state.", "The gap in r²SCAN is typically 20 to 30% too narrow, by our tests."], "values": {"host_band_gap_eV": 4.75, "p_type_limit_above_valence_band_eV": 0.6, "n_type_limit_below_conduction_band_eV": -0.01, "growth_for_these_limits": "the best for each doping"}, "structure": {"origin_choice": 2, "cell": {"a": 7.73}, "sites": [["Si", "8a", 0.125, 0.125, 0.125], ["Si", "16d", 0.5, 0.5, 0.5], ["N", "32e", 0.2574, 0.2574, 0.2574]], "relaxed_in": "r²SCAN", "starting_structure": "a calculated one from the Open Quantum Materials Database"}, "ground_state": {"method": "r²SCAN", "program": "our DFT code", "energy_above_hull_meV_per_atom": 161, "magnetic_order": "none"}, "notes_on_the_results": {"notes": ["Aligned by the mean electrostatic potential, HSE06's valence-band top lies 0.69 eV below r²SCAN's, and its conduction-band bottom 0.05 eV above r²SCAN's, whose gap is 4.02 eV with the supercell's settings. The chemical potentials are bounded by the crystal's competing phases, calculated in our DFT code with r²SCAN at 0 K, and by N₂ at 1000 K and 1 bar, with free energies from CODATA and the NIST-JANAF tables. Any lower form of its own formula is ignored.", "p-type limit: 0.60 eV, counted from the valence-band top into the gap. With the Fermi level there, the N vacancy (3+) costs nothing. This is in the growth that favours p-type doping most, with chemical potentials, counted from the elements at 0 K, of −1.24 eV for Si and −1.03 eV for N, in equilibrium with N₂ gas at 1000 K and 1 bar.", "In that growth, with the Fermi level at the valence-band top, the formation energies, in the order in which the donors would pin it, are −1.80 eV for the N vacancy (3+), −0.72 eV for the N vacancy (2+, spin 1/2), 0.15 eV for Si on N (7+), 0.21 eV for Si on N (5+), 0.56 eV for Si on N (6+, spin 1/2), 0.38 eV for interstitial Si (4+), 1.97 eV for Si on N (4+, spin 1/2), 0.66 eV for the N vacancy (+), 2.23 eV for interstitial Si (3+, spin 1/2), 2.72 eV for Si on N (3+), 2.83 eV for interstitial N (3+), 4.61 eV for interstitial N (2+, spin 1/2), 7.31 eV for N on Si (3+, spin 1), 5.17 eV for Si on N (2+, spin 1/2), 6.76 eV for N on Si (2+, spin 1/2), 5.75 eV for interstitial N (+), 7.99 eV for Si on N (+) and 8.13 eV for N on Si (+). Where a defect costs more at a greater charge, by these energies it never takes that charge with the Fermi level in the gap. Around the N vacancy (3+), its 4 nearest Si (at first 1.77 to 1.88 Å away) move by 0.2 to 0.5 Å outwards.", "n-type limit: −0.01 eV, counted from the conduction-band bottom into the gap, and so inside the band. Only with the Fermi level there would the Si vacancy (4−) cost nothing. In a gap this wide, the error in that edge leaves it open whether n-type doping is hindered. This is in the growth that favours n-type doping most, with chemical potentials, counted from the elements at 0 K, of 0.00 eV for Si and −1.96 eV for N, in equilibrium with elemental Si.", "In that growth, with the Fermi level at the conduction-band bottom, the formation energies, in the order in which the acceptors would pin it, are 0.06 eV for the Si vacancy (4−), 1.88 eV for the Si vacancy (3−, spin 1/2), 7.21 eV for N on Si (5−), 12.11 eV for N on Si (7−), 7.53 eV for N on Si (4−, spin 1/2), 8.05 eV for N on Si (3−), 8.09 eV for Si on N (3−), 8.74 eV for interstitial N (3−), 3.57 eV for the N vacancy (−), 7.87 eV for Si on N (2−, spin 1/2), 8.40 eV for N on Si (2−, spin 1/2), 8.59 eV for interstitial N (2−, spin 1/2), 6.46 eV for interstitial N (−), 7.82 eV for Si on N (−) and 9.21 eV for N on Si (−). Where a defect costs more at a greater charge, by these energies it never takes that charge with the Fermi level in the gap. Around the Si vacancy (4−), its 6 nearest N (at first 1.88 Å away) move about 0.15 Å outwards.", "HSE06 often falls short in a gap this wide. DD-RSH-CAM, a hybrid whose exact exchange follows the crystal's screening in r²SCAN, puts the band edges 5.4 eV apart, by our DFT code and without spin–orbit coupling. With its edges in place of HSE06's, the same defects would give a p-type limit of 0.96 eV and an n-type limit of 0.27 eV. In our tests on four oxides and nitrides, published n-type limits lay within about 0.2 eV of DD-RSH-CAM's, and three p-type ones between the two hybrids'.", "The N vacancy (3−), the N vacancy (2−) and N on Si (6−) are left out, since each doesn't hold that charge here, and gives electrons to the conduction band or to distant atoms.", "The remaining notes are on the crystal's structure and ground state.", "The crystal lies 161 meV per atom above another structure of this formula, a measured one (COD 2102550) in space group P6_3/m."]}, "run_times": {"this_property": ["Our DFT code, r²SCAN single point (14 atoms, 5×5×5 k-mesh): 6 s on 4 vCPUs (AMD EPYC).", "Our DFT code, HSE06 single point with band energies (14 atoms, 4×4×4 k-mesh, bands at 1 k-point): 15 s on 16 vCPUs (AMD EPYC).", "Our DFT code, r²SCAN single point with band energies (14 atoms, 6×6×6 k-mesh, bands at 4 k-points): 5 s on 4 vCPUs (AMD EPYC).", "Our DFT code, r²SCAN DFPT Γ-point phonons, permittivity and Born charges with their ground state (14 atoms, 5×5×5 k-mesh, further k-points of its own for the field's response): 12 s on 16 vCPUs (AMD EPYC).", "pydefect, finite-size charge corrections, 123 runs: 2 to 3 s each on 4 vCPUs, summing to 4.4 min.", "Our DFT code, r²SCAN DFPT permittivity and Born charges with their ground state (14 atoms, 5×5×5 k-mesh, further k-points of its own for the field's response): 9 s on 4 vCPUs (AMD EPYC).", "Our DFT code, RPA@r²SCAN dielectric matrix at one q-point with its ground state (14 atoms, 4 k-points, 1,037 empty bands, 150 eV screening cutoff): 7 s on 16 vCPUs (AMD EPYC).", "Our DFT code, DD-RSH-CAM single point (14 atoms, 4×4×4 k-mesh): 6 s on 16 vCPUs (AMD EPYC).", "Our DFT code, DD-RSH-CAM's screened stand-in single point with band energies (14 atoms, 4×4×4 k-mesh, bands at 1 k-point): 18 s on 16 vCPUs (Intel Xeon).", "Its runs, timed or not, include those on the perfect crystal, and any on an element, but not those behind its hull of competing phases."]}}